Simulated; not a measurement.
{"formula": "ZrOSe", "space_group": "P2_13", "property": "Bader charges", "method": {"name": "r²SCAN, with Bader's analysis of the density", "program": "our DFT code", "known_error": "In our tests on over 100 crystals, our DFT code's and VASP's mean charges of an element differed by 0.01 e in the median, and by about 0.3 e at most, in perchlorates, where our DFT code's match a calculation with all the electrons."}, "notes": ["A Bader charge is not an oxidation state: in a salt it's usually smaller, and in an alloy it also counts how the atoms share the space.", "Our own script averages the atoms' charges, and gives any maximum of the density on a bond between two like atoms of a non-metal or metalloid to those atoms.", "The remaining notes are on the crystal's structure and ground state.", "The gap in r²SCAN is typically 20 to 30% too narrow, by our tests."], "values": {"mean_charges_e": {"Zr": 2.39, "O": -1.32, "Se": -1.07}, "mean_basin_volumes_Å3": {"Zr": 11.7, "O": 12.3, "Se": 26.0}}, "structure": {"cell": {"a": 5.845}, "sites": [["Zr", "4a", 0.0779, 0.0779, 0.0779], ["O", "4a", 0.6504, 0.6504, 0.6504], ["Se", "4a", 0.3413, 0.3413, 0.3413]], "relaxed_in": "r²SCAN", "starting_structure": "a calculated one from the Materials Project"}, "ground_state": {"method": "r²SCAN", "program": "our DFT code", "energy_above_hull_meV_per_atom": 34, "magnetic_order": "none"}, "notes_on_the_results": {"notes": ["The remaining notes are on the crystal's structure and ground state.", "An estimate puts this formula's other structure higher. It rests on a stored DFT result in our DFT code's r²SCAN+rVV10, shifted by a fit to the scale of our DFT code's r²SCAN. Only the shift depends on a structure that a learned potential relaxed."]}, "run_times": {"this_property": ["Our DFT code, r²SCAN single point with Bader charges (12 atoms, 250 k-points): 21 s on 4 vCPUs (AMD EPYC)."]}}